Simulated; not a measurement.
{"formula": "C8H14O12Zn", "space_group": "P-1", "property": "effective masses", "method": {"name": "r²SCAN+rVV10 without spin–orbit coupling or phonons, as the bare bands' conductivity masses, averaged over each edge's carriers at 300 K", "program": "The DFT code and BoltzTraP2 26.3.1"}, "notes": ["A carrier's mass is the harmonic mean over directions.", "The distance to the next band is the least at one k-point, among the states within 0.1 eV of the edge.", "A density-of-states mass gives the effective density of states at 300 K, and can lie under the conductivity mass where a band isn't parabolic.", "Values are capped at 50 mₑ. A heavier mass is only rough, and the interpolation's noise can make it far too light.", "Coordinates of k are in the reciprocal axes of the conventional cell.", "The remaining notes are on the crystal's structure and ground state.", "In a crystal of molecules, the gap in r²SCAN+rVV10 was typically 35 to 45% narrower than by G₀W₀ in our tests."], "caution": "Some of these results are doubtful; see the notes after them.", "structure": {"cell": {"a": 5.057, "b": 7.168, "c": 8.992, "alpha": 106.27, "beta": 106.88, "gamma": 90.07}, "sites": [["Zn", "1a", 0, 0, 0], ["H", "2i", 0.2108, 0.7489, 0.2972], ["H", "2i", 0.2068, 0.3474, 0.0177], ["H", "2i", 0.2868, 0.3863, 0.5409], ["H", "2i", 0.3387, 0.7346, 0.0262], ["H", "2i", 0.294, 0.3143, 0.1912], ["H", "2i", 0.3565, 0.9151, 0.5756], ["H", "2i", 0.5168, 0.9295, 0.1358], ["C", "2i", 0.0267, 0.8261, 0.6551], ["C", "2i", 0.0811, 0.7261, 0.369], ["C", "2i", 0.1646, 0.4134, 0.7317], ["C", "2i", 0.1627, 0.8226, 0.5282], ["O", "2i", 0.146, 0.9401, 0.7947], ["O", "2i", 0.1933, 0.4856, 0.878], ["O", "2i", 0.1966, 0.2787, 0.3782], ["O", "2i", 0.2569, 0.2496, 0.0757], ["O", "2i", 0.3364, 0.8565, 0.1088], ["O", "2i", 0.3433, 0.4613, 0.6665]], "relaxed_in": "r²SCAN+rVV10", "starting_structure": "a measured one from the Crystallography Open Database"}, "values": {"electron_mass_mₑ": 3.5, "electron_masses_by_direction_mₑ": {"at 7° from b": 1.9, "at 7° from a": 3.2, "at 2° from the normal to the ab plane": 46}, "electron_density_of_states_mass_mₑ": 4.3, "effective_density_of_conduction_states_at_300_K_per_cm3": 2.2e+20, "conduction_bottom_at": "Γ", "distance_to_the_next_conduction_band_eV": 0.45, "hole_mass_mₑ": 15, "hole_masses_by_direction_mₑ": {"at 14° from a": 7.3, "at 19° from the normal to the ab plane": 19, "at 5° from the normal to the ac plane": "over 50"}, "hole_density_of_states_mass_mₑ": 12, "effective_density_of_valence_states_at_300_K_per_cm3": 1e+21, "valence_top_at": "zone-boundary point k = (0, 0.5, −0.5)", "distance_to_the_next_valence_band_eV": 0.15}, "ground_state": {"method": "r²SCAN+rVV10", "program": "dft", "energy_above_hull_meV_per_atom": 120, "magnetic_order": "none"}, "notes_on_the_results": {"notes": ["Holes, whose edge lies at the zone-boundary point k = (0, 0.5, −0.5): 7.34 mₑ at 14° from a, 18.9 at 19° from the normal to the ab plane and 120 at 5° from the normal to the ac plane, with a harmonic mean of 15.2. Their density-of-states mass, with all bands and valleys, is 11.9 mₑ. At the edge's own wavevector, the next band lies 0.24 eV lower. Among the states within 0.1 eV of the edge, that vertical distance falls to about 0.15 eV.", "HSE06 puts the valence top at zone-boundary point k = (0.5, −0.5, 0), so the holes' masses may differ from these.", "The remaining notes are on the crystal's structure and ground state.", "Its volume ends 7% smaller than in the measured structure from which it began. The calculation leaves out thermal and zero-point expansion."], "on_the_method": {"known_error": "We have no test on crystals of molecules or on bands as narrow as its electrons' and holes', whose masses depend strongly on the functional, and whose real carriers often hop as small polarons."}}, "run_times": {"this_property": ["r²SCAN+rVV10 single point with band energies, 5 runs (35 atoms, 45 k-points): from 8 s (bands at 1 k-point) to 29 s (bands at 320 k-points) on 16 vCPUs (Intel Xeon), summing to 84 s.", "BoltzTraP2, band interpolation and Boltzmann transport (35 atoms, 8 bands, 365 irreducible k-points): 5 s on 4 vCPUs (AMD EPYC).", "Together these used 23 vCPU-minutes."]}}